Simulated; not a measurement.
{"formula": "Zr3RhCu2", "space_group": "P4/mmm", "property": "a calculation that gave no result", "of": {"calculation": "magnetocrystalline anisotropy", "settings": {"functional": "r2SCAN", "self-consistent": false}}, "method": {"name": "magnetocrystalline anisotropy, for the crystal as relaxed in r²SCAN", "program": "dft"}, "notes": ["The remaining notes are on the crystal's structure and ground state.", "r²SCAN can give a metal moments that are too large, or that the real one lacks, and can choose the wrong order."], "caution": "The crystal's structure or ground state is in some doubt; see the notes after the results.", "structure": {"cell": {"a": 3.311, "c": 9.531}, "sites": [["Zr", "1a", 0, 0, 0], ["Zr", "2g", 0, 0, 0.3322], ["Rh", "1d", 0.5, 0.5, 0.5], ["Cu", "2h", 0.5, 0.5, 0.1712]], "relaxed_in": "r²SCAN", "starting_structure": "a calculated one from the Alexandria database"}, "ground_state": {"method": "r²SCAN", "program": "dft", "energy_above_hull_meV_per_atom": 64, "magnetic_order": "ferromagnetic", "kind_of_order_is_decided_in_this_method": false}, "notes_on_the_results": {"notes": ["The anisotropy is not settled, since the spins' response to spin–orbit coupling could not be solved.", "The remaining notes are on the crystal's structure and ground state.", "The magnetic order is undecided, since the lowest states are too close to rank with confidence."]}, "run_times": {"this_calculation": ["r²SCAN single point with force-theorem magnetic anisotropy, stopped by an error (6 atoms, 432 k-points, spin-polarised): 21 s on 16 vCPUs (Intel Xeon)."]}}